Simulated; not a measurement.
{"title": "A matched pair for the selective deposition of HfO₂: HfCl₄, with no inhibitor, on Cu(111) and on hydroxylated Si₃N₄", "precursor": "HfCl₄ [hafnium tetrachloride]", "series": ["Selective deposition: each precursor, with no inhibitor, on two surfaces. The first is bare Cu(111), and the second is β-Si₃N₄(0001) with 6.0 OH and 6.0 NH per nm²", "Selective deposition: HfCl₄ [hafnium tetrachloride], with no inhibitor, on two surfaces. The first is bare Cu(111), and the second is each member in turn"], "method": "Plane-wave PAW DFT, on periodic slabs. Learned potentials quenched any glass and proposed the poses and paths, and r²SCAN+rVV10 refined the lowest, so it gives the structures, bond lengths and charges. The other functionals' energies are single points on those structures, with hybrids only where the slab has a gap. A lower pose or path may exist, and only a few sorts of first reaction were searched.", "known_errors": "Such calculations failed our test of whether they predict a measured selectivity. A kinetic rule, which we fixed beforehand, turned their energies into a call of growth on one surface, on the other, or with no selectivity. It was right for 22 of 50 published cases (44%), where always saying “no selectivity” is right for 25. Of the 25 selective cases it got 6 and had 3 backwards, and it called 9 of the other 25 selective. Where all the functionals agreed it was right for 19 of 38. On 24 further cases it got 11, as does that same guess. This tests the slabs, the energies and that rule together, and says nothing of any one energy's accuracy. The simpler comparisons of rates that are given here weren't tested themselves, and neither they nor the methods' agreement should be read as a forecast of whether or where a film grows. Each surface is one small, ideal patch, which is taken to stay as it is. A rate is that of the most reactive site that was found, however scarce, so a face with few such sites can seem as reactive as one with many. Steps, grain boundaries, dirt, later reactions, the precursor's decomposition in the gas and the growth of nuclei are left out, so a ratio of first steps' rates isn't a film's selectivity. This method's transition states missed our check against measurements: r²SCAN+rVV10 put 18 of 19, mostly of small molecules on silicon and metals, lower against the gas than experiments do, and was off by 0.38 eV on average (76% of their mean size, or 3.7 decades in a rate at 250 °C), and rev-vdW-DF2 by 0.30 eV (59%). A second check judged r²SCAN+rVV10's mean errors by pass marks that we fixed beforehand. Its measurements are mostly of small molecules, and its desorptions mostly of weakly bound ones, near 200 K. The 55 free-energy barriers to desorption from metals were 22% off, mostly too high, which passes, but is no better than guessing one value for all (rev-vdW-DF2 was 30% off, mostly too low, and misses). Without Au and Ag r²SCAN+rVV10's error is 32%, which would miss. The 31 on bare oxides and graphite were 18% off, which passes (rev-vdW-DF2 was 29% off, and misses). The 20 prefactors of desorption were 1.5 decades off, mostly too high, which only just passes, but is no better than guessing one value for all. The 16 free-energy barriers to a first reaction on metals were 26% off, mostly too low, which misses (rev-vdW-DF2 was 26% off, mostly too low, and misses). The 14 free-energy barriers to a layer's decomposition on metals were 51% off, mostly too high, which misses, and is no better than guessing one value for all (rev-vdW-DF2 was 50% off, and misses). The worst was four times too high, in a perfect layer that left its fragments no free site, and 3 more layers gave no value. The 10 chances that a precursor reacts at a collision were 4.2 decades off, too high in 8, which misses, and is no better than guessing one value for all (rev-vdW-DF2 was 4.0 decades off, too high in 8, and misses). About half of those references are our estimates from the dose that saturates a face, whereas the calculation is for its best site. The 12 chances that H₂ or CH₄ reacts at a collision with a metal were 1.6 decades off, too high in 12, which passes (rev-vdW-DF2 was 1.0 decades off, too high in 10, and passes). The 43 full layers' densities were 27% off, which misses. On metals the outcome was right for 42 of 43 molecules that react on heating, and 18 of 27 that leave whole, which misses. Another 5 of its slowest cases hadn't ended. No rate was checked for a precursor of Mo, Ru or Hf, on a native oxide, or for any precursor on a layer. The hydroxylated Si₃N₄ slab isn't in its lowest form. The values here count from the slab as it was prepared, unless they say otherwise.", "definitions": "Energies are electronic ones, in eV, with no zero-point term. A binding energy, a top and a reaction energy count from the surface and the molecule apart, and are negative where they lie lower. A reaction's top is its highest saddle, or what stands in for one, and its products may lie higher still. Its barrier is that top above the whole molecule's bound state, as it's given. No barrier was searched between that state and the gas or a path's start, so the desorption barrier is taken as the binding's size. A reaction's values are those of the site where its path was followed, and its product may lie lower at another. A table of the fastest reaction's rates takes each method's own fastest at each temperature. A star marks what is bound to the surface, and ·H a molecule or ligand that has taken up a hydrogen.", "rates": {"about": "Rates are by transition-state theory, from each named method's energies on r²SCAN+rVV10's structures, with a value for each temperature. The spread is the range of the methods' logarithms. rev-vdW-DF2 and optB88-vdW are close kin, so their agreement shows little. Gases are ideal, with their translation, rigid rotation, symmetry number and spin. Calculated vibrations are r²SCAN+rVV10's harmonic ones, of the whole molecule and of the surface's light atoms that it engages. A small imaginary one counts as real, and any under 50 cm⁻¹ is raised to that. Estimated vibrations come from a rule of ours, which turns a gas's rigid motions into soft vibrations and is fitted to calculated ones, so their prefactors are only typical ones. On 919 calculated states, most of them outside that fit, it misses the free energy's thermal part by 12% on average (about 13-fold in a rate at 280 °C), and by far more with bulky ligands, so it's shifted to match a like calculated state where there is one. Every site is taken to cover 0.2 nm², to match the calculated one, to ignore its neighbours and to trap each molecule that strikes it while it's empty. Desorption follows from that by detailed balance. “At once” marks a constant over kT/h, about 10¹³ s⁻¹, where this theory fails and no spread is given. A reaction's rate is how fast an unreacted site is converted for good, if that were its only reaction. A product can fall back until its by-product leaves, or until a further step uses it up, which is assumed to take a second. Only the time that a site spends unreacted is counted, so a rate can exceed that step's. The rate includes the wait for a molecule, so it can't exceed the collisions, and methods that all reach that limit may still differ on the barrier. Tunnelling, other conformers and a weakly bound molecule's free gliding are left out, so the spread isn't the whole error. These are single steps on an ideal face, and not rates of growth.", "celsius": [150, 250, 350], "pressures_Pa": {"precursor": 10}}, "surfaces": {"Cu(111)": {"is": "bare Cu(111)", "work_function_eV": {"r²SCAN+rVV10": 4.93}}, "hydroxylated Si₃N₄": {"is": "β-Si₃N₄(0001) with 6.0 OH and 6.0 NH per nm²", "note": "The crystal's own narrow channels run straight through the slab, to its held back. Its lowest empty level lies at its back.", "slab's_band_edges_from_the_vacuum_eV": {"r²SCAN+rVV10": {"highest_filled": -6.61, "lowest_empty": -1.92}, "HSE06-D3(BJ)": {"highest_filled": -7.25, "lowest_empty": -2.17}}}}, "precursor_on_the_clean_surfaces": {"Cu(111)": {"cell": "0.88 nm², 64 atoms before the gas, 4×4 k-points and 510 eV", "whole_molecule": {"held_by": "4 bonds between its Hf and the face's Cu and 3 bonds between its Cl and the face's Cu", "shortest_distances_Å": {"its Hf to the face's Cu": 2.51, "its Cl to the face's Cu": 2.43}, "its_most_stretched_bond": "Hf–Cl, by 8%", "bader_charge_of_the_bound_molecule_e": -0.3, "binding_energy_eV": {"r²SCAN+rVV10": -1.24, "rev-vdW-DF2": -0.72, "optB88-vdW": -0.78, "spread": "0.52 eV (42%)"}, "vibrations": "calculated", "desorption": {"log10_prefactor_per_second_at_250_C": 16.5, "log10_rate_constant_per_second": {"r²SCAN+rVV10": [3.0, 5.6, 7.4], "rev-vdW-DF2": [9.2, 10.6, 11.6], "optB88-vdW": [8.5, 10.1, 11.1], "spread": [6.2, 5.0, 4.2]}}}, "fastest_reaction_by_r²SCAN+rVV10_at_250_C": {"equation": "HfCl₄ → HfCl₃* + Cl*", "doubts": ["Some of these results are doubtful; see the notes after them."], "sort": "scission of its Hf–Cl bond", "lengths_at_its_top_Å": {"Hf–Cl, parting": 2.95}, "bader_charge_of_the_gas's_atoms_at_its_end_e": -0.21, "barrier_eV": {"r²SCAN+rVV10": 0.13, "rev-vdW-DF2": 0.08, "optB88-vdW": 0.08, "spread": "0.05 eV (38%)"}, "top_eV": {"r²SCAN+rVV10": -1.11, "rev-vdW-DF2": -0.64, "optB88-vdW": -0.7, "spread": "0.47 eV (42%)"}, "reaction_energy_eV": {"r²SCAN+rVV10": -1.19, "rev-vdW-DF2": -0.71, "optB88-vdW": -0.77, "spread": "0.48 eV (40%)"}, "vibrations": "calculated", "log10_prefactor_per_second_at_250_C": 12.8, "notes_on_the_results": {"doubts": ["By r²SCAN+rVV10 at 250 °C its product mostly falls back, so its rate rests on the assumed further step, and would be higher if that is quicker, as when its parts move apart on the metal or one of them desorbs."]}}, "log10_rate_of_the_fastest_reaction_per_site_per_second": {"r²SCAN+rVV10": [0.0, -1.4, -3.1], "rev-vdW-DF2": [-4.6, -6.1, -7.0], "optB88-vdW": [-3.9, -5.5, -6.5], "spread": [4.6, 4.7, 3.9]}}, "hydroxylated Si₃N₄": {"cell": "1.50 nm², 150 atoms before the gas, 1×1 k-points and 540 eV", "doubts": ["Some of these results are doubtful; see the notes after them."], "whole_molecule": {"held_by": "1 bond between its Hf and the face's O and 4 hydrogen bonds between its Cl and the face's H", "shortest_distances_Å": {"its Hf to the face's O": 1.94, "its Cl to the face's H": 2.16}, "its_most_stretched_bond": "Hf–Cl, by 8%", "bader_charge_of_the_bound_molecule_e": -0.16, "binding_energy_eV": {"r²SCAN+rVV10": -1.52, "rev-vdW-DF2": -1.25, "optB88-vdW": -1.51, "HSE06-D3(BJ)": -1.66, "ωB97M-V": -1.65, "spread": "0.41 eV (27%)"}, "vibrations": "calculated", "desorption": {"log10_prefactor_per_second_at_250_C": 17.3, "log10_rate_constant_per_second": {"r²SCAN+rVV10": [0.6, 3.8, 5.9], "rev-vdW-DF2": [3.7, 6.3, 8.0], "optB88-vdW": [0.6, 3.8, 6.0], "HSE06-D3(BJ)": [-1.1, 2.4, 4.8], "ωB97M-V": [-1.1, 2.4, 4.8], "spread": [4.8, 3.9, 3.2]}}}, "fastest_reaction_by_r²SCAN+rVV10_at_250_C": {"equation": "O–H* + HfCl₄ → O–HfCl₃* + HCl", "doubts": ["Some of these results are doubtful; see the notes after them."], "sort": "exchange of its Cl with the face's O–H", "lengths_at_its_top_Å": {"O–H, parting": 1.01, "H–Cl, forming": 1.93, "Hf–O, forming": 2.29}, "barrier_eV": {"r²SCAN+rVV10": 1.61, "rev-vdW-DF2": 1.55, "optB88-vdW": 1.58, "HSE06-D3(BJ)": 1.68, "ωB97M-V": 1.64, "spread": "0.13 eV (8%)"}, "top_eV": {"r²SCAN+rVV10": 0.1, "rev-vdW-DF2": 0.3, "optB88-vdW": 0.07, "HSE06-D3(BJ)": 0.02, "ωB97M-V": -0.01, "spread": "0.31 eV (310%)"}, "reaction_energy_with_the_by_product_in_the_gas_eV": {"r²SCAN+rVV10": 0.27, "rev-vdW-DF2": 0.43, "optB88-vdW": 0.24, "HSE06-D3(BJ)": 0.17, "ωB97M-V": 0.06, "spread": "0.37 eV (137%)"}, "the_same_with_the_product_settled_to_a_lower_form_which_the_rates_do_not_use_eV": {"r²SCAN+rVV10": -0.07, "rev-vdW-DF2": -0.03, "optB88-vdW": -0.2, "HSE06-D3(BJ)": -0.26, "ωB97M-V": -0.2, "spread": "0.23 eV"}, "desorption_barrier_of_the_by_product_eV": {"r²SCAN+rVV10": 0.41, "rev-vdW-DF2": 0.35, "optB88-vdW": 0.41, "HSE06-D3(BJ)": 0.4, "ωB97M-V": 0.39, "spread": "0.06 eV (15%)"}, "vibrations": "calculated", "log10_prefactor_per_second_at_250_C": 12.3, "notes_on_the_results": {"doubts": ["Another proposed path, which might be lower, came to nothing in DFT.", "A path with a saddle 0.22 eV lower was passed over, for its poorer product or its other stages."]}}, "log10_rate_of_the_fastest_reaction_per_site_per_second": {"r²SCAN+rVV10": [-6.3, -2.9, -2.2], "rev-vdW-DF2": [-5.7, -4.3, -3.8], "optB88-vdW": [-5.9, -2.6, -2.0], "HSE06-D3(BJ)": [-7.1, -3.4, -1.7], "ωB97M-V": [-6.6, -3.0, -1.3], "spread": [1.4, 1.7, 2.5]}, "other_reactions": [{"equation": "N–H* + HfCl₄ → N–HfCl₃* + HCl", "doubts": ["Some of these results are doubtful; see the notes after them."], "r²SCAN+rVV10": {"top_eV": 1.1, "reaction_energy_with_the_by_product_in_the_gas_eV": 0.58, "the_same_with_the_product_settled_to_a_lower_form_which_the_rates_do_not_use_eV": 0.41}, "notes_on_the_results": {"doubts": ["Another proposed path, which might be lower, came to nothing in DFT.", "A stretch of its way has no located saddle, and a higher one may lie there."]}}], "notes_on_the_results": {"doubts": ["One of the face's protons moved to, or well towards, another atom under the bound molecule. The binding includes that, and no barrier to it was searched for."]}}}, "comparison": {"about": "These are calculated steps on ideal slabs, and no forecast of whether or where a film grows, even where the methods agree. A rule that we built on such steps called 22 of 50 published cases of selective deposition rightly (44%), where always saying “no selectivity” gets 25. What follows comes from the same states as the rates above. The precursor's uptake is how often an empty site gains it for at least a second. Where the bound molecule stays that long, every collision is assumed to count, less any that a calculated saddle before that state turns back. Otherwise it's the collisions times the chance of its likeliest reaction that leaves its central atom there. It has a range where a product can fall back or carry that atom off, or where the whole molecule, if it ignored its neighbours, would fill most sites but leaves within a second, as the further step that uses that state up takes a second or no time. Where r²SCAN+rVV10 has a by-product leave within that second, its calculated exit is the further step, and gives no range.", "log10_of_the_precursor's_uptake_on_Cu(111)_over_that_on_hydroxylated Si₃N₄": {"r²SCAN+rVV10": ["-3.0 to 6.8", "-5.5 to 6.5", "-0.9 to 6.2"], "rev-vdW-DF2": ["-8.8 to 9.2", "-1.8 to 8.4", "-3.3 to 7.7"], "optB88-vdW": ["-8.1 to 6.5", "-9.6 to 6.2", "-4.6 to 6.0"], "spread": [5.8, 7.8, 3.7]}, "at_250_C": "By r²SCAN+rVV10, on Cu(111) the precursor is taken up by reacting (HfCl₄ → HfCl₃* + Cl*), at about 10^-1 s⁻¹, or at about 10^4 s⁻¹ if that product, which can fall back, is used up at once. On hydroxylated Si₃N₄ the precursor is taken up by reacting (O–H* + HfCl₄ → O–HfCl₃* + HCl), at about 10^-2 s⁻¹, or at about 10^4 s⁻¹ if the whole molecule, which fills most sites but leaves within a second, is used up at once. On hydroxylated Si₃N₄ that reaction may have an easier way than the one that is given, so the rate may be too low. Its calculated uptake is left undecided between the two by all 3 methods."}, "run_times": {"about": "Measured hours of all the calculations that this pair draws on, most of which other records share. A card is a GPU.", "programs": ["dft", "dft", "PET-MAD-S 1.6.0", "dft-python", "simple-dftd3 1.7"], "r²SCAN+rVV10": {"core_hours": 114.14}, "rev-vdW-DF2": {"core_hours": 11.57}, "optB88-vdW": {"core_hours": 11.39}, "HSE06-D3(BJ)": {"core_hours": 1.36, "card_hours": 0.05}, "ωB97M-V": {"core_hours": 5.35, "card_hours": 0.12}, "searches, and other runs": {"core_hours": 77.68, "card_hours": 0.06}}}